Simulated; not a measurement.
{"formula": "Cu2ZnSnS4", "space_group": "P-42c", "property": "effective masses", "method": {"name": "r²SCAN without spin–orbit coupling or phonons, as the bare bands' conductivity masses, averaged over each edge's carriers at 300 K", "program": "The DFT code and BoltzTraP2 26.3.1"}, "notes": ["A carrier's mass is the harmonic mean over directions.", "The distance to the next band is the least at one k-point, among the states within 0.1 eV of the edge.", "A density-of-states mass gives the effective density of states at 300 K, and can lie under the conductivity mass where a band isn't parabolic.", "The remaining notes are on the crystal's structure and ground state.", "r²SCAN puts Cu's and Ag's filled d levels too high, so such a compound's gap is typically 0.6 to 1.1 eV too narrow, and can close."], "caution": "Some of these results are doubtful; see the notes after them.", "values": {"electron_mass_mₑ": 0.14, "electron_density_of_states_mass_mₑ": 0.13, "effective_density_of_conduction_states_at_300_K_per_cm3": 1.1e+18, "conduction_bottom_at": "Γ", "distance_to_the_next_conduction_band_eV": 0.9, "hole_mass_mₑ": 0.81, "hole_masses_by_direction_mₑ": {"in the ab plane": 0.86, "along c": 0.74}, "hole_density_of_states_mass_mₑ": 1.1, "effective_density_of_valence_states_at_300_K_per_cm3": 2.7e+19, "valence_top_at": "Γ", "distance_to_the_next_valence_band_eV": 0.0}, "structure": {"cell": {"a": 5.414, "c": 10.822}, "sites": [["Cu", "2b", 0.5, 0, 0.25], ["Cu", "2e", 0, 0, 0], ["Zn", "2f", 0.5, 0.5, 0], ["Sn", "2d", 0, 0.5, 0.25], ["S", "8n", 0.235, 0.2571, 0.6209]], "relaxed_in": "r²SCAN", "starting_structure": "a calculated one from the Open Quantum Materials Database"}, "ground_state": {"method": "r²SCAN", "program": "dft", "energy_above_hull_meV_per_atom": 3, "magnetic_order": "none"}, "notes_on_the_results": {"notes": ["The gap of these bands, 0.45 eV, is well under HSE06's with spin–orbit coupling, 1.28, so a light band's mass is probably too light."], "on_the_method": {"known_error": "These bands' gap is far from HSE06's, which our tests don't cover, and a light band's mass can then be off by a factor of two or more."}}, "run_times": {"this_property": ["r²SCAN single point with band energies (16 atoms, 64 k-points, bands at 30 k-points): 29 s on 4 vCPUs (AMD EPYC).", "r²SCAN single point with band energies, 5 runs (16 atoms, 64 k-points): from 25 s (bands at 118 k-points) to 41 s (bands at 248 k-points) on 16 vCPUs (AMD EPYC), summing to 2.7 min.", "BoltzTraP2, band interpolation and Boltzmann transport (16 atoms, 6 bands, 564 irreducible k-points): 19 s on 4 vCPUs (AMD EPYC).", "Together these used 47 vCPU-minutes."]}}